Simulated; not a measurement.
{"material": "amorphous Ti₀.₈In₀.₂O₁.₃₈N₀.₃₅ on Si", "family": "amorphous insulators on silicon, germanium and other cubic channels", "design": {"channel": "Si", "host": "Ti", "guest": "In", "share": 0.2, "nitrogen": 0.2}, "what": "one cell of amorphous Ti₀.₈In₀.₂O₁.₃₈N₀.₃₅", "formula": "In8Ti32N14O55", "method": "Quenched from the melt with the learned potential PET-MAD, which also gave the vibrations, and relaxed with its cell in r²SCAN (our DFT code). The gap with vibrations is from one snapshot, so its difference from the gap at rest is noisy. A gap is at Γ. It passes over one filled level for every 20 anions, and up to as many empty ones that are spread over fewer than ten atoms. The optical permittivity is from r²SCAN in VASP.", "check_against_measurements": {"summary": "This method failed its check, against internal photoemission from one group on 12 channels and photoemission from seven groups on silicon. Between channels, a change in the insulator's conduction edge over the channel's valence edge was 0.68 eV off (root mean square), where 0.5 was allowed and predicting no change gives 0.70. A change of insulator was 0.69 eV off for electrons, against 0.64, and 0.87 for holes, against 0.92. Without silica, both were about twice as far off as predicting no change. Against internal photoemission, the conduction edges of insulators other than silica lay 0.5 eV too low on silicon, on average, and 0.5 eV too high on germanium. Barriers for holes were 0.7 eV too high on average, and Al₂O₃'s and HfO₂'s on silicon 0.9 to 2.3 eV too high. Nine of the alloy channels weren't compared, SiGe among them. The channel's gap, which the barrier for electrons subtracts, is unchecked, as are the density, the permittivity and the bonds.", "properties": {}}, "caveats": ["By our own rule, a cell is partly crystallised if its cations' strongest Bragg peak is over half a perfect crystal's. Glassy ones have 0.15 to 0.4 of it, and some lie between.", "The hybrid's gaps of these glasses can miss those of real films by about 2 eV either way. Silica's is 9.9 eV against a measured 8.9 (Afanas'ev and Stesmans, 2000)."], "quench_ps": 14.4, "partly_crystallised": false, "gap_ev": {"r2scan": 2.609, "hse06": 3.576, "dielectric_dependent_pbe0": 3.798, "dielectric_dependent_pbe0_with_vibrations": 3.806}, "cations": {"In": {"anions_around": 5.375, "median_bond_angstrom": 2.169}, "Ti": {"anions_around": 5.188, "median_bond_angstrom": 1.941}}, "largest_force_left_ev_angstrom": 0.076, "structure_from_learned_potential": {"lattice_angstrom": [[11.29, 0.0, 0.0], [0.0, 11.29, 0.0], [0.0, 0.0, 11.29]], "sites_fractional": [["In", 0.8006, 0.8434, 0.7297], ["N", 0.4047, 0.8492, 0.1996], ["N", 0.2962, 0.6456, 0.0926], ["Ti", 0.0243, 0.9954, 0.2286], ["O", 0.3611, 0.2874, 0.7289], ["N", 0.0554, 0.4705, 0.0409], ["O", 0.4277, 0.6479, 0.8105], ["O", 0.4506, 0.5077, 0.1958], ["O", 0.6114, 0.571, 0.9923], ["O", 0.4923, 0.3472, 0.9733], ["Ti", 0.8714, 0.2203, 0.3886], ["O", 0.7969, 0.9446, 0.8881], ["O", 0.718, 0.0046, 0.663], ["N", 0.4485, 0.2547, 0.3227], ["O", 0.7739, 0.1434, 0.2936], ["In", 0.6626, 0.6907, 0.4245], ["Ti", 0.3592, 0.2718, 0.9016], ["O", 0.0673, 0.7341, 0.0233], ["In", 0.5868, 0.949, 0.5421], ["Ti", 0.2058, 0.8007, 0.0736], ["O", 0.7805, 0.5407, 0.1912], ["In", 0.0573, 0.0445, 0.5179], ["Ti", 0.533, 0.0623, 0.0698], ["Ti", 0.7885, 0.905, 0.0338], ["Ti", 0.0026, 0.6514, 0.8988], ["O", 0.6341, 0.311, 0.1814], ["O", 0.1315, 0.5718, 0.8276], ["O", 0.6583, 0.2676, 0.6608], ["Ti", 0.1707, 0.5246, 0.1567], ["Ti", 0.5488, 0.7093, 0.6941], ["O", 0.3931, 0.1431, 0.0409], ["O", 0.7047, 0.3896, 0.8751], ["O", 0.9783, 0.6437, 0.4858], ["Ti", 0.4085, 0.6804, 0.2235], ["Ti", 0.7014, 0.5595, 0.8441], ["O", 0.5652, 0.1144, 0.4559], ["Ti", 0.918, 0.4936, 0.4831], ["O", 0.6415, 0.1507, 0.9958], ["N", 0.9582, 0.7658, 0.7958], ["N", 0.0253, 0.3588, 0.8106], ["Ti", 0.0296, 0.8018, 0.4654], ["In", 0.2639, 0.1956, 0.168], ["O", 0.8628, 0.5444, 0.8777], ["O", 0.0632, 0.4001, 0.5487], ["In", 0.428, 0.5391, 0.9885], ["Ti", 0.3963, 0.1292, 0.4293], ["Ti", 0.3648, 0.3729, 0.5825], ["Ti", 0.1782, 0.0659, 0.9547], ["O", 0.8378, 0.323, 0.0424], ["Ti", 0.6515, 0.309, 0.028], ["N", 0.284, 0.2388, 0.5087], ["O", 0.475, 0.8505, 0.6643], ["Ti", 0.6227, 0.2143, 0.3274], ["Ti", 0.6747, 0.4076, 0.572], ["Ti", 0.5624, 0.8821, 0.2386], ["O", 0.5528, 0.064, 0.2244], ["Ti", 0.8686, 0.3619, 0.8903], ["O", 0.1016, 0.1782, 0.6457], ["O", 0.9575, 0.8872, 0.3576], ["O", 0.4096, 0.9273, 0.4387], ["O", 0.6881, 0.7744, 0.5941], ["O", 0.1986, 0.9775, 0.6683], ["N", 0.939, 0.3755, 0.3515], ["O", 0.6464, 0.8765, 0.3814], ["O", 0.3229, 0.4682, 0.4332], ["N", 0.5889, 0.7059, 0.2404], ["O", 0.8529, 0.4083, 0.6167], ["N", 0.1796, 0.8878, 0.4572], ["O", 0.2069, 0.261, 0.9739], ["O", 0.8572, 0.2198, 0.7942], ["O", 0.9023, 0.9735, 0.1296], ["Ti", 0.7676, 0.1589, 0.6765], ["N", 0.0277, 0.1346, 0.3555], ["O", 0.8838, 0.176, 0.5575], ["Ti", 0.1387, 0.4141, 0.912], ["Ti", 0.3827, 0.4002, 0.2961], ["O", 0.7983, 0.7439, 0.0507], ["O", 0.2032, 0.7855, 0.8227], ["O", 0.7518, 0.5358, 0.4662], ["O", 0.6203, 0.912, 0.0769], ["O", 0.7108, 0.3059, 0.4311], ["O", 0.985, 0.8912, 0.6048], ["O", 0.3911, 0.063, 0.6031], ["O", 0.3185, 0.6941, 0.3572], ["O", 0.2932, 0.1176, 0.8371], ["O", 0.6402, 0.5334, 0.6967], ["O", 0.116, 0.0961, 0.1108], ["Ti", 0.991, 0.3034, 0.6607], ["Ti", 0.0852, 0.8763, 0.7656], ["O", 0.291, 0.0705, 0.3065], ["N", 0.1503, 0.8793, 0.2093], ["O", 0.306, 0.4377, 0.8962], ["N", 0.2253, 0.3674, 0.2337], ["Ti", 0.312, 0.8939, 0.5771], ["O", 0.3071, 0.514, 0.6453], ["Ti", 0.693, 0.6434, 0.1215], ["Ti", 0.3456, 0.6212, 0.507], ["Ti", 0.2715, 0.1437, 0.6732], ["In", 0.9262, 0.437, 0.1768], ["N", 0.2713, 0.7298, 0.6085], ["O", 0.5022, 0.6512, 0.5297], ["O", 0.6652, 0.7226, 0.8139], ["O", 0.0757, 0.5758, 0.2586], ["In", 0.1297, 0.3065, 0.3952], ["O", 0.516, 0.3979, 0.5403], ["O", 0.0623, 0.0015, 0.8667], ["Ti", 0.2707, 0.6461, 0.7548], ["Ti", 0.2796, 0.9022, 0.3166], ["O", 0.2567, 0.9348, 0.9955]]}, "structure_after_r2scan": {"lattice_angstrom": [[11.127, -0.019, 0.055], [-0.019, 11.348, 0.11], [0.055, 0.11, 11.332]], "sites_fractional": [["In", 0.8006, 0.844, 0.7269], ["N", 0.4106, 0.8534, 0.2002], ["N", 0.2975, 0.6506, 0.0927], ["Ti", 0.0228, 0.9939, 0.2319], ["O", 0.3605, 0.2887, 0.7286], ["N", 0.0563, 0.4728, 0.046], ["O", 0.4276, 0.6463, 0.8098], ["O", 0.4459, 0.5106, 0.2005], ["O", 0.6114, 0.5704, 0.9918], ["O", 0.4852, 0.3498, 0.9801], ["Ti", 0.8729, 0.2198, 0.3903], ["O", 0.799, 0.9483, 0.8829], ["O", 0.7138, 0.003, 0.662], ["N", 0.4492, 0.2529, 0.3209], ["O", 0.779, 0.1461, 0.291], ["In", 0.6644, 0.6899, 0.4215], ["Ti", 0.356, 0.2732, 0.9013], ["O", 0.0639, 0.7368, 0.0269], ["In", 0.5908, 0.9454, 0.5369], ["Ti", 0.2031, 0.8009, 0.0747], ["O", 0.7859, 0.5413, 0.1873], ["In", 0.0583, 0.0454, 0.5229], ["Ti", 0.5314, 0.0597, 0.066], ["Ti", 0.7947, 0.9027, 0.0274], ["Ti", 0.9971, 0.6539, 0.9049], ["O", 0.6351, 0.314, 0.1797], ["O", 0.1265, 0.5742, 0.8325], ["O", 0.6552, 0.2664, 0.6563], ["Ti", 0.1737, 0.5253, 0.161], ["Ti", 0.5475, 0.7053, 0.6892], ["O", 0.3895, 0.1424, 0.0418], ["O", 0.6978, 0.3882, 0.8722], ["O", 0.9809, 0.6435, 0.4916], ["Ti", 0.4116, 0.6856, 0.2227], ["Ti", 0.698, 0.5573, 0.8403], ["O", 0.5671, 0.1121, 0.4515], ["Ti", 0.9216, 0.4935, 0.4836], ["O", 0.6364, 0.1537, 0.9901], ["N", 0.9567, 0.7664, 0.7991], ["N", 0.0233, 0.3616, 0.8118], ["Ti", 0.0281, 0.803, 0.4702], ["In", 0.2639, 0.1954, 0.1716], ["O", 0.8598, 0.5423, 0.8758], ["O", 0.0626, 0.3977, 0.5494], ["In", 0.4248, 0.5416, 0.9893], ["Ti", 0.3982, 0.128, 0.4302], ["Ti", 0.3613, 0.3752, 0.5826], ["Ti", 0.1814, 0.064, 0.9589], ["O", 0.8356, 0.3206, 0.0397], ["Ti", 0.6463, 0.3097, 0.0261], ["N", 0.2841, 0.2392, 0.5111], ["O", 0.4745, 0.848, 0.661], ["Ti", 0.6253, 0.2153, 0.3232], ["Ti", 0.674, 0.4087, 0.5679], ["Ti", 0.5714, 0.8838, 0.2364], ["O", 0.5567, 0.0639, 0.2184], ["Ti", 0.8645, 0.3607, 0.8871], ["O", 0.0996, 0.1772, 0.652], ["O", 0.9548, 0.8869, 0.3615], ["O", 0.4119, 0.9276, 0.4408], ["O", 0.6901, 0.772, 0.5901], ["O", 0.1969, 0.9783, 0.6682], ["N", 0.9422, 0.3747, 0.3521], ["O", 0.6545, 0.8765, 0.377], ["O", 0.3155, 0.4705, 0.434], ["N", 0.5939, 0.7056, 0.2371], ["O", 0.8514, 0.4094, 0.6166], ["N", 0.1805, 0.8862, 0.4615], ["O", 0.2042, 0.2633, 0.9738], ["O", 0.8548, 0.2222, 0.7907], ["O", 0.9033, 0.97, 0.1294], ["Ti", 0.763, 0.1569, 0.6775], ["N", 0.0288, 0.1327, 0.3589], ["O", 0.8813, 0.1765, 0.5594], ["Ti", 0.1363, 0.4174, 0.9142], ["Ti", 0.3836, 0.4005, 0.3017], ["O", 0.8044, 0.7413, 0.0388], ["O", 0.2052, 0.785, 0.8269], ["O", 0.7531, 0.5341, 0.4627], ["O", 0.6271, 0.9124, 0.0743], ["O", 0.7099, 0.3057, 0.4281], ["O", 0.982, 0.8913, 0.6076], ["O", 0.3909, 0.062, 0.6032], ["O", 0.3211, 0.7001, 0.3565], ["O", 0.2944, 0.119, 0.8389], ["O", 0.637, 0.5323, 0.6923], ["O", 0.1173, 0.0942, 0.1136], ["Ti", 0.9887, 0.302, 0.6648], ["Ti", 0.088, 0.8759, 0.7698], ["O", 0.2931, 0.0692, 0.3095], ["N", 0.1516, 0.8792, 0.2133], ["O", 0.3046, 0.4408, 0.8923], ["N", 0.2272, 0.3658, 0.2354], ["Ti", 0.3145, 0.8954, 0.5793], ["O", 0.3034, 0.515, 0.6459], ["Ti", 0.6974, 0.6424, 0.1163], ["Ti", 0.3401, 0.6231, 0.5066], ["Ti", 0.2721, 0.1455, 0.6743], ["In", 0.9231, 0.4251, 0.1752], ["N", 0.268, 0.7285, 0.6104], ["O", 0.5004, 0.6516, 0.5264], ["O", 0.6649, 0.7199, 0.8086], ["O", 0.0852, 0.5796, 0.2647], ["In", 0.1305, 0.3058, 0.3968], ["O", 0.5132, 0.4006, 0.5342], ["O", 0.0656, 0.9963, 0.8735], ["Ti", 0.2687, 0.6432, 0.756], ["Ti", 0.2819, 0.9002, 0.318], ["O", 0.2624, 0.9337, 0.9983]]}, "run_times": ["r²SCAN and HSE06 on the channel's crystal in our DFT code (8 atoms): 26 s on 16 vCPUs (Intel Xeon).", "melt, quench and vibrations of the glass with PET-MAD, 6 runs (109 atoms): 823 to 2,716 s each on 4 vCPUs (AMD EPYC, Intel Xeon).", "r²SCAN relaxation of the glass in our DFT code, 6 runs (109 atoms): 201 to 490 s each on 16 vCPUs (AMD EPYC, Intel Xeon).", "levels of the glass in our DFT code, once with HSE06 and twice with dielectric-dependent PBE0, 6 runs (109 atoms): 264 to 1,374 s each on 16 vCPUs (AMD EPYC, Intel Xeon).", "melt and quench of the insulator on the channel with PET-MAD, 10 runs (225 atoms): 664 to 1,146 s each on 16 vCPUs (AMD EPYC, Intel Xeon).", "r²SCAN relaxation of the stack in our DFT code, 10 runs (225 atoms): 151 to 604 s each on 16 vCPUs (AMD EPYC, Intel Xeon)."]}